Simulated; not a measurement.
{"formula": "ZrCoAl3", "space_group": "Pnma", "property": "Bader charges", "method": {"name": "r²SCAN, with Bader's analysis of the density", "program": "our DFT code", "known_error": "In our tests on over 100 crystals, our DFT code's and VASP's mean charges of an element differed by 0.01 e in the median, and by about 0.3 e at most, in perchlorates, where our DFT code's match a calculation with all the electrons."}, "notes": ["Sites are numbered by element in the order of the structure's list, and are given only where an element's atoms differ by 0.05 e or more.", "A Bader charge is not an oxidation state: in a salt it's usually smaller, and in an alloy it also counts how the atoms share the space.", "Our own script averages the atoms' charges, and gives any maximum of the density on a bond between two like atoms of a non-metal or metalloid to those atoms.", "Electrons between the atoms, as in an electride, count as an atom's unless the density has a maximum there.", "The remaining notes are on the crystal's structure and ground state.", "r²SCAN puts the magnetic metals Cr, Fe and Co too low in energy beside many of their compounds, so one that has been made can seem unstable, most of all where that element is among its competing phases."], "values": {"mean_charges_e": {"Zr": 1.25, "Co": -4.28, "Al": 1.01}, "charges_of_unlike_sites_e": {"Al1": 1.29, "Al2": 0.7, "Al3": 1.04}, "mean_basin_volumes_Å3": {"Zr": 16.9, "Co": 28.9, "Al": 11.1}}, "structure": {"cell": {"a": 7.949, "b": 3.912, "c": 10.195}, "sites": [["Zr", "4c", 0.1921, 0.25, 0.0153], ["Co", "4c", 0.1064, 0.25, 0.3522], ["Al", "4c", 0.0536, 0.25, 0.581], ["Al", "4c", 0.3538, 0.25, 0.72], ["Al", "4c", 0.3888, 0.25, 0.2961]], "relaxed_in": "r²SCAN", "starting_structure": "a calculated one from the Alexandria database"}, "ground_state": {"method": "r²SCAN", "program": "our DFT code", "energy_above_hull_meV_per_atom": 96, "magnetic_order": "none"}, "run_times": {"this_property": ["Our DFT code, r²SCAN single point with Bader charges (20 atoms, 280 k-points): 30 s on 16 vCPUs (AMD EPYC)."]}}